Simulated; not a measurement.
{"formula": "Ca2Cu7Al", "space_group": "P-4m2", "property": "relaxed structure and formation energy", "method": {"name": "r²SCAN", "program": "dft", "known_error": "On alloys and other crystals with few anions or none in our tests, it missed measured formation enthalpies by 0.05 eV per atom and volumes by 1.5% on average. Its competing phases and elements may have used any of our builds. Put on one zero, their energies agreed within 0.13 meV per atom in nine of ten, but about one magnetic run in fifty ended in another state."}, "notes": ["A learned potential took the relaxation's first steps, and DFT finished it. No distortion of lower symmetry was looked for, except any that an order of spins or orbitals brings, so the crystal may be unstable against one.", "The hull is built from a list of measured and predicted phases of these elements, in the same method. Most of those were relaxed by a learned potential and then loosely by DFT, which in a few left the potential's cell as it was.", "In our tests the cohesive energies of 22 transition metals missed by 0.4 eV per atom on average, and a compound carries its elements' errors in proportion.", "The states at the Fermi level are averaged over about 0.1 eV.", "A label such as Cu1 counts that element's sites, in the structure's order.", "The formation energy is relative to fcc Ca, fcc Cu and fcc Al.", "Our list of phases has no other structure of this formula, so none was compared."], "values": {"formation_energy_eV_per_atom": -0.075, "energy_above_hull_meV_per_atom": 105, "cohesive_energy_eV_per_atom": 3.58, "band_gap_eV": 0.0, "states_at_fermi_level_per_eV_per_atom": 0.41, "unenhanced_sommerfeld_coefficient_mJ_per_K2_per_mol_of_atoms": 0.96, "density_g_per_cm3": 5.6, "volume_Å3_per_atom": 16.38, "magnetic_order": "none", "dimensions_of_bonding": 3, "is_polar": false, "nearest_neighbours_Å": {"Cu–Cu": 2.4, "Cu–Al": 2.47, "Ca–Cu": 3.01}, "neighbours": {"Ca": "14 Cu at 3.01 to 3.37 Å and 2 Al at 3.37 Å", "Cu1 and Cu2": "8 Cu (4 at 2.42 and 4 at 2.78 Å) and 4 Ca at 3.23 Å [distorted cuboctahedron]", "Cu3": "4 Cu at 2.47 Å, 4 Al at 2.78 Å and 4 Ca at 3.37 Å [distorted cuboctahedron]", "Cu4": "3 Cu (1 at 2.40 and 2 at 2.47 Å), 2 Al at 2.47 Å and 4 Ca at 3.05 Å", "Cu5": "5 Cu (1 at 2.40 and 4 at 2.42 Å) and 4 Ca at 3.01 Å", "Al": "8 Cu (4 at 2.47 and 4 at 2.78 Å) and 4 Ca at 3.37 Å [distorted cuboctahedron]"}, "shortest_distances_of_other_pairs_Å": {"Ca–Ca": 3.93, "Al–Al": 3.93}, "lowest_mixture_of_other_formulas": [{"formula": "CaCu5", "space_group": "P6/mmm", "share_of_atoms": 0.6, "formation_energy_eV_per_atom": -0.115, "structure_is_from": "the Materials Project"}, {"formula": "CaCu2Al", "space_group": "P6_3/mmc", "share_of_atoms": 0.4, "formation_energy_eV_per_atom": -0.279, "structure_is_from": "Alexandria"}], "energy_above_that_mixture_meV_per_atom": 105}, "structure": {"cell": {"a": 3.929, "c": 10.611}, "sites": [["Ca", "2g", 0, 0.5, 0.2416], ["Cu", "1a", 0, 0, 0], ["Cu", "1b", 0.5, 0.5, 0], ["Cu", "1c", 0.5, 0.5, 0.5], ["Cu", "2g", 0, 0.5, 0.6407], ["Cu", "2g", 0, 0.5, 0.867], ["Al", "1d", 0, 0, 0.5]], "relaxed_in": "r²SCAN", "before_relaxation": {"source": "a calculated one from the Alexandria database", "space_group": "P-4m2", "cell": {"a": 3.959, "c": 10.763}, "sites": [["Ca", "2g", 0, 0.5, 0.2429], ["Cu", "1a", 0, 0, 0], ["Cu", "1b", 0.5, 0.5, 0], ["Cu", "1c", 0.5, 0.5, 0.5], ["Cu", "2g", 0, 0.5, 0.6397], ["Cu", "2g", 0, 0.5, 0.8652], ["Al", "1d", 0, 0, 0.5]]}}, "notes_on_the_results": {"notes": ["No lower state came from starting with parallel spins."]}, "run_times": {"relaxation_and_ground_state": ["The learned potential PET-MAD, first guess at the structure, which DFT may not use (10 atoms): 16 s on 4 vCPUs (AMD EPYC).", "r²SCAN single point, 5 runs (10 atoms): from 15 s (64 k-points, spin-polarised) to 47 s (588 k-points) on 4 vCPUs (Intel Xeon), summing to 2.2 min.", "r²SCAN relaxation, 2 runs (10 atoms, 6 steps): 18 s (256 k-points) and 27 s (588 k-points) on 16 vCPUs (Intel Xeon).", "r²SCAN single point with band energies (10 atoms, 294 k-points, bands at 149 k-points): 27 s on 16 vCPUs (Intel Xeon).", "Together these used 29 vCPU-minutes."]}}